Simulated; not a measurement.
{"formula": "Zr3P2", "space_group": "Pnma", "property": "orbital make-up of the electronic states", "method": {"name": "r²SCAN, with Löwdin's projections of the states", "program": "our DFT code", "known_error": "In our tests on 61 crystals, our DFT code and VASP agreed within 0.05 eV on a centre and 1 point on a share nine times in ten, but another choice of orbitals often changes a share by 10 to 60% of itself, and typically moves a centre by 0.1 eV, or by 0.3 for an early metal's d and 0.7 for a metal's p."}, "notes": ["Our DFT code projects the states on free atoms' orbitals, made orthogonal by Löwdin's method, and our own script averages over energy, so counts and shares are approximate.", "A shell's centre is the mean energy of the middle 80% of its filled states, over all its element's atoms, and its marks are the means around their 10% and 90% points. Its count includes its share of the bonds, so a formally empty shell has one too.", "Energies are from the Fermi level, and states are counted down to −17 eV. A shell may have gaps between its marks, so its centre is a mean and needn't be a level. Weight in a distant band can pull a mark far out, and the centre too.", "Densities of states are of both spins, and are converged to about 5%, except beside narrow peaks and in dips. Those at the Fermi level are averaged over about 0.1 eV, so beside a steep edge they take in its tail.", "The rest of the states lies in shells that aren't named, such as most elements' outer s, or in no orbital, as between the atoms. Most metals' empty p shells aren't projected on, so their neighbours' counts and shares take in part of that weight."], "structure": {"cell": {"a": 10.288, "b": 3.675, "c": 9.929}, "sites": [["Zr", "4c", 0.0456, 0.25, 0.1271], ["Zr", "4c", 0.2177, 0.25, 0.7986], ["Zr", "4c", 0.3772, 0.25, 0.0651], ["P", "4c", 0.3074, 0.25, 0.5011], ["P", "4c", 0.4758, 0.25, 0.82]], "relaxed_in": "r²SCAN", "starting_structure": "a calculated one from the Open Quantum Materials Database"}, "values": {"filled_shells": {"Zr 4d": {"electrons_per_atom": 3.1, "centre_eV": -2.44, "lower_mark_eV": -6.9, "upper_mark_eV": -0.5}, "P 3p": {"electrons_per_atom": 3.8, "centre_eV": -3.99, "lower_mark_eV": -5.4, "upper_mark_eV": -2.6}}, "states_at_the_fermi_level_per_eV_per_atom": 0.47, "mean_states_per_eV_per_atom_in_ranges_from_the_fermi_level": {"−1.5 to 0 eV": 0.68, "−0.3 to 0 eV": 0.39, "0 to 0.3 eV": 0.52, "0 to 1.5 eV": 0.58}, "shares_at_the_fermi_level_percent": {"Zr 4d": 86, "P 3p": 7, "the rest": 7}, "states_at_the_fermi_level_per_eV_per_atom_of_its_element": {"Zr 4d": 0.68, "P 3p": 0.079}}, "ground_state": {"method": "r²SCAN", "program": "our DFT code", "energy_above_hull_meV_per_atom": 0, "magnetic_order": "none"}, "notes_on_the_results": {"notes": ["Within 1.5 eV of the Fermi level the density of states, per eV and atom and averaged over about 0.1 eV, is highest (1.01) at −1.10 eV. It stays above half of that from −1.63 to −0.63 eV, which reaches beyond those 1.5 eV. Within 1.5 eV of the Fermi level it is lowest (0.33) at −0.50 eV."]}, "run_times": {"this_property": ["Our DFT code, r²SCAN single point with density of states (20 atoms, 160 k-points, 882-point k-mesh for the density of states): 97 s on 16 vCPUs (Intel Xeon)."]}}